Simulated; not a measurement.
{"formula": "Ca5V3O12", "space_group": "Pnma", "property": "electric field gradients and quadrupole couplings", "method": {"name": "r²SCAN+U (U = 1 eV on V)", "program": "dft", "known_error": "In our tests on 74 crystals, none a known magnet or with a U, 83 quadrupole couplings lay typically 10% from the measured ones, but small ones can be far off, and in four salts with nearly degenerate d orbitals Fe's Mössbauer splittings were mostly 1.6 to 3 times too large."}, "notes": ["The gradients are for atoms at rest. Vzz is the tensor's principal value of largest size. A coupling is the size of eQVzz/h, for the isotope's tabulated quadrupole moment Q (Stone, IAEA, INDC(NDS)-0833, 2021). A site's number counts its element's sites in the structure's order.", "The gradients are those of the magnetic state, whose order, uneven filling of the orbitals or slight distortion can give a site a gradient or an asymmetry that the structure's symmetry forbids. Where it makes a site's atoms differ, the largest is given. An NQR line leaves out the hyperfine field of that order, which would split it.", "The remaining notes are on the crystal's structure and ground state.", "r²SCAN+U can choose the wrong magnetic order, or give one to a crystal that really has none.", "A U can give moments to a compound with one d electron that really has none, as it does the metal SrVO₃, and VO₂, whose ions really pair."], "caution": "The crystal's structure or ground state is in some doubt; see the notes after the results.", "values": {"sites": {"Ca1": {"Vzz_1e21_V_per_m2": 2.2, "asymmetry": 0.61, "isotope": "43Ca", "quadrupole_coupling_size_MHz": 2.17, "highest_NQR_line_MHz": 0.447}, "Ca2": {"Vzz_1e21_V_per_m2": -3.73, "asymmetry": 0.43, "isotope": "43Ca", "quadrupole_coupling_size_MHz": 3.68, "highest_NQR_line_MHz": 0.773}, "Ca3": {"Vzz_1e21_V_per_m2": -3.44, "asymmetry": 0.74, "isotope": "43Ca", "quadrupole_coupling_size_MHz": 3.39, "highest_NQR_line_MHz": 0.684}, "V1": {"Vzz_1e21_V_per_m2": 3.86, "asymmetry": 0.42, "Vzz_axis": "at 59° to its shortest bond (to O)", "isotope": "51V", "quadrupole_coupling_size_MHz": 4.85, "highest_NQR_line_MHz": 1.02}, "V2": {"Vzz_1e21_V_per_m2": -2.7, "asymmetry": 0.33, "Vzz_axis": "at 21° to its shortest bond (to O)", "isotope": "51V", "quadrupole_coupling_size_MHz": 3.39, "highest_NQR_line_MHz": 0.719}, "O1": {"Vzz_1e21_V_per_m2": 1.12, "asymmetry": 0.41, "isotope": "17O", "quadrupole_coupling_size_MHz": 0.695, "highest_NQR_line_MHz": 0.202}, "O2": {"Vzz_1e21_V_per_m2": -1.47, "asymmetry": 0.56, "isotope": "17O", "quadrupole_coupling_size_MHz": 0.91, "highest_NQR_line_MHz": 0.259}, "O3": {"Vzz_1e21_V_per_m2": -2.19, "asymmetry": 0.43, "isotope": "17O", "quadrupole_coupling_size_MHz": 1.35, "highest_NQR_line_MHz": 0.393}, "O4": {"Vzz_1e21_V_per_m2": 1.06, "asymmetry": 0.17, "isotope": "17O", "quadrupole_coupling_size_MHz": 0.653, "highest_NQR_line_MHz": 0.195}, "O5": {"Vzz_1e21_V_per_m2": -1.21, "asymmetry": 0.51, "isotope": "17O", "quadrupole_coupling_size_MHz": 0.747, "highest_NQR_line_MHz": 0.214}, "O6": {"Vzz_1e21_V_per_m2": 1.78, "asymmetry": 0.14, "isotope": "17O", "quadrupole_coupling_size_MHz": 1.1, "highest_NQR_line_MHz": 0.33}, "O7": {"Vzz_1e21_V_per_m2": 1.59, "asymmetry": 0.48, "isotope": "17O", "quadrupole_coupling_size_MHz": 0.986, "highest_NQR_line_MHz": 0.284}}}, "structure": {"cell": {"a": 6.771, "b": 15.989, "c": 10.398}, "sites": [["Ca", "4c", 0.0455, 0.25, 0.1859], ["Ca", "8d", 0.1267, 0.5918, 0.565], ["Ca", "8d", 0.1798, 0.6062, 0.1688], ["V", "4c", 0.027, 0.25, 0.5787], ["V", "8d", 0.1392, 0.5721, 0.8708], ["O", "4c", 0.2759, 0.25, 0.5959], ["O", "4c", 0.4506, 0.25, 0.0779], ["O", "8d", 0.042, 0.1205, 0.0367], ["O", "8d", 0.0541, 0.6578, 0.3562], ["O", "8d", 0.0763, 0.0099, 0.7684], ["O", "8d", 0.1874, 0.0415, 0.4866], ["O", "8d", 0.2206, 0.652, 0.769]], "relaxed_in": "r²SCAN+U (U = 1 eV on V)", "starting_structure": "a calculated one from the Materials Project"}, "ground_state": {"method": "r²SCAN+U", "program": "dft", "energy_above_hull_meV_per_atom": 0, "magnetic_order": "ferromagnetic", "kind_of_order_is_decided_in_this_method": false}, "notes_on_the_results": {"notes": ["By Löwdin's projections, V1's d orbitals hold 3.30 electrons, and dxy + dx²−y² − (dxz + dyz)/2 − dz² is +0.04, with z along the axis of Vzz; V2's d orbitals hold 3.30 electrons, and dxy + dx²−y² − (dxz + dyz)/2 − dz² is −0.03, with z along the axis of Vzz. These counts move charge from anions to cations, so they compare only between sites with like neighbours, and to about 0.03 electron. A positive imbalance makes Vzz more positive, but uneven p orbitals, which aren't counted, often outweigh it.", "At Ca1, Ca2, Ca3, O1, O2, O3, O4, O5, O6 and O7, a coarser mesh of k-points may change the gradient by up to a quarter, or by 0.04 × 10²¹ V/m² where it is small.", "The remaining notes are on the crystal's structure and ground state.", "The magnetic order is undecided, since the lowest states are too close to rank with confidence.", "The electrons with a U may settle in several states, and this is the lowest that a search found in this cell.", "The ground state's Fermi level lies less than 0.1 eV above a gap of about 3.5 eV, with 4 electrons between them for every 80 atoms, and about 0.1 eV below a gap of about 0.6 eV, with 4 holes between them for every 80 atoms. A functional without exact exchange, or a high symmetry, can spread out a carrier that the real crystal traps.", "The crystal comes out as a metal with its U, which suits insulators: a U favours moments, and an order of charges or orbitals that would open a gap can be missed."]}, "run_times": {"this_property": ["r²SCAN+U single point with electric field gradients, 2 runs (80 atoms, spin-polarised): 6.7 min (48 k-points) and 14 min (108 k-points) on 16 vCPUs (AMD EPYC).", "r²SCAN+U single point (80 atoms, 96 k-points, spin-polarised): 5.8 min on 32 vCPUs (AMD EPYC).", "Together these used 8.5 vCPU-hours."]}}